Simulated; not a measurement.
{"formula": "Cu2MgTiS4", "space_group": "I-42m", "property": "orbital make-up of the electronic states", "method": {"name": "r²SCAN, with Löwdin's projections of the states", "program": "our DFT code", "known_error": "In our tests on 61 crystals, our DFT code and VASP agreed within 0.05 eV on a centre and 1 point on a share nine times in ten, but another choice of orbitals often changes a share by 10 to 60% of itself, and typically moves a centre by 0.1 eV, or by 0.3 for an early metal's d and 0.7 for a metal's p."}, "notes": ["Our DFT code projects the states on free atoms' orbitals, made orthogonal by Löwdin's method, and our own script averages over energy, so counts and shares are approximate.", "A shell's centre is the mean energy of the middle 80% of its filled states, over all its element's atoms, and its marks are the means around their 10% and 90% points. Its count includes its share of the bonds, so a formally empty shell has one too.", "Energies are from the valence-band top, and states are counted down to −12 eV, or −17 for Ti 3d and S 3p. A shell may have gaps between its marks, so its centre is a mean and needn't be a level. Weight in a distant band can pull a mark far out, and the centre too.", "The shares of the highest filled and the lowest empty state are means over any states that are degenerate with them. Those within 0.3 eV can differ, since a flatter band nearby can outweigh that state.", "The rest of the states lies in shells that aren't named, such as most elements' outer s, or in no orbital, as between the atoms. Most metals' empty p shells aren't projected on, so their neighbours' counts and shares take in part of that weight.", "The remaining notes are on the crystal's structure and ground state.", "r²SCAN puts Cu's and Ag's filled d levels too high, so such a compound's gap is typically 0.6 to 1.1 eV too narrow, and can close."], "structure": {"cell": {"a": 5.466, "c": 10.481}, "sites": [["Cu", "4d", 0, 0.5, 0.25], ["Mg", "2a", 0, 0, 0], ["Ti", "2b", 0, 0, 0.5], ["S", "8i", 0.2373, 0.2373, 0.3694]], "relaxed_in": "r²SCAN", "starting_structure": "a calculated one from the Alexandria database"}, "values": {"filled_shells": {"Cu 3d": {"electrons_per_atom": 9.7, "centre_eV": -1.71, "lower_mark_eV": -3.7, "upper_mark_eV": -0.6}, "Ti 3d": {"electrons_per_atom": 2.6, "centre_eV": -2.76, "lower_mark_eV": null, "upper_mark_eV": -0.6}, "S 3p": {"electrons_per_atom": 5.0, "centre_eV": -3.56, "lower_mark_eV": -5.0, "upper_mark_eV": -0.9}}, "shares_within_0.3_eV_of_the_valence_band_top_percent": {"Cu 3d": 53, "S 3p": 40, "Ti 3d": 4, "the rest": 3}, "shares_within_0.3_eV_of_the_conduction_band_bottom_percent": {"Ti 3d": 80, "S 3p": 6, "Cu 3d": 2, "the rest": 12}, "shares_of_the_highest_filled_state_percent": {"Cu 3d": 53, "S 3p": 44, "the rest": 3}, "shares_of_the_lowest_empty_state_percent": {"Ti 3d": 85, "S 3p": 1, "Cu 3d": 1, "the rest": 13}}, "ground_state": {"method": "r²SCAN", "program": "our DFT code", "energy_above_hull_meV_per_atom": 45, "magnetic_order": "none"}, "notes_on_the_results": {"notes": ["Part of Ti 3d lies far down, among the s bands, which pull its lower mark down to −7.1 eV, so that isn't given as a value."]}, "run_times": {"this_property": ["Our DFT code, r²SCAN single point with density of states (8 atoms, 5×5×5 k-mesh, 12×12×12 k-mesh for the density of states): 20 s on 16 vCPUs (AMD EPYC)."]}}